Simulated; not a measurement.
{"formula": "Mg2Cu3Si", "space_group": "P6_3/mmc", "property": "dilute substitutional solute", "of": {"solute": "Ir"}, "method": {"name": "r²SCAN supercell, relaxed in a fixed cell and corrected for its strain", "program": "dft", "known_error": "In pure non-magnetic metals, plain r²SCAN missed 22 measured heats of solution by 0.13 eV on average and up to 0.5, 32 changes of volume by 0.6 Å³ and up to 3.8, with transition metals' the worst, and 18 bindings with a vacancy by 0.07 eV and up to 0.2, and all three heats at saturation were 0.3 to 0.7 eV too high; no compound was checked."}, "notes": ["One atom of Ir took the place of one of Cu or Mg or Si in a supercell of 48 atoms that repeats every 9.3 Å, and the atoms were relaxed in the fixed cell. Each of three unlike sites was calculated."], "structure": {"cell": {"a": 4.977, "c": 7.821}, "sites": [["Mg", "4f", "1/3", "2/3", 0.0607], ["Cu", "6h", 0.8316, 0.6632, 0.25], ["Si", "2a", 0, 0, 0]], "relaxed_in": "r²SCAN", "starting_structure": "a calculated one from the Materials Project"}, "values": {"replaces": "Cu", "heat_of_solution_from_its_element_eV": -1.16, "chemical_potential_of_the_replaced_atom_for_that_heat_from_its_element_eV": -0.28, "heat_of_solution_at_saturation_eV": 0.32, "change_of_volume_Å3_per_solute_atom": 3.3}, "ground_state": {"method": "r²SCAN", "program": "dft", "energy_above_hull_meV_per_atom": 0, "magnetic_order": "none"}, "notes_on_the_results": {"notes": ["Its heat of solution on Cu is −1.16 eV, counted from fcc Ir (space group Fm-3m), so dissolving it gives off heat. That is for the growth of the host that favours the solute most, with a chemical potential, counted from the element at 0 K, of −0.28 eV for Cu, in equilibrium with solid Mg₂Si from the Materials Project. The heat would be −0.36 eV on Mg and −0.21 eV on Si, in the growth that favours each. So those differences needn't be site preferences. The Ir prefers the site of Cu to that of Si by 1.19 eV where the host is grown poorest in Cu, the site of Cu to that of Mg by 0.58 eV where it is poorest in Mg, and the site of Cu to that of Si by 0.84 eV where it is poorest in Si. At saturation the heat on Cu is 0.32 eV, with chemical potentials, counted from the elements at 0 K, of −1.20 eV for Ir and 0.00 eV for Cu, in equilibrium with solid MgCu₂ from the Materials Project and solid MgIrSi from OQMD. That heat depends on how stable solid MgIrSi really is, for which only a predicted structure was used. The higher the heat at saturation, the less dissolves.", "With the Ir on Cu, relaxing moves the nearest atoms: 2 Si by 0.03 Å inwards; 4 Cu by 0.08 Å outwards on average; 6 Mg by 0.03 Å inwards on average. The Ir stays on the site, and as nearest neighbours has 2 Si at 2.40 Å, 4 Cu at 2.52 to 2.60 Å and 6 Mg at 2.82 to 2.86 Å. By the cell's stress and the host's bulk modulus, each atom of Ir would swell the crystal by 3.3 Å³, or 24% of a mean atom's volume. The Ir has next to no moment.", "On Mg the Ir would change the volume by −7.6 Å³, and has 3 Si at 2.68 Å, 9 Cu at 2.76 to 2.97 Å and 4 Mg at 2.86 to 2.91 Å. On Si it would change the volume by +4.1 Å³, and has 6 Cu at 2.54 Å and 6 Mg at 2.82 Å.", "No site between the atoms was calculated. Each cell was relaxed again after the Ir had been pushed 0.3 Å off its place, so that no symmetry could hold it. That gained no more than 0.02 eV. A lower form may still have been missed. Zero-point motion and the entropy of vibrations are left out."]}, "run_times": {"this_property": ["Choice of a supercell: 3 s on 16 vCPUs (AMD EPYC).", "r²SCAN single point (12 atoms, 960 k-points): 2.8 min on 4 vCPUs (Intel Xeon Platinum 8488C).", "r²SCAN single point, 8 runs: from 31 s (48 atoms, 3×3×3 k-mesh, spin-polarised) to 2.6 min (48 atoms, 240 k-points) on 16 vCPUs, summing to 10 min.", "r²SCAN relaxation in a fixed cell, 9 runs (48 atoms, 3×3×3 k-mesh): from 14 s to 93 s (both of those: 5 steps) on 16 vCPUs, summing to 8.5 min.", "Together these used 5.2 vCPU-hours.", "Its runs, timed or not, include those on the perfect crystal, but not any shared ones behind its elements' energies and its competing phases."]}}